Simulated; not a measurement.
{"formula": "Mg2Ir5SiB2", "space_group": "P4/mbm", "property": "Seebeck coefficient against doping and temperature", "of": {"carriers": "electrons"}, "method": {"name": "Boltzmann equation at a constant relaxation time, on HSE06's bands with spin–orbit coupling, as our own script fitted them to its levels and r²SCAN's", "program": "The DFT code and BoltzTraP2 26.3.1", "known_error": "In our tests on five undoped semimetals at 300 K, it had the wrong sign in two, and missed the measured coefficients by 8 to 79 μV/K, while it gave another, Fe₂VAl, a false gap of about 1 eV. In later tests with the DFT code on ScAs and WSi₂, whose bands overlap by over 1 eV, it had the right signs, and missed their small coefficients by up to 7 μV/K. Our only test on a doped crystal whose bands overlap by over 0.1 eV in r²SCAN was Cu₃SbSe₄, which is really a semiconductor, and there it missed measured coefficients by up to 370 μV/K. Our checks add no k-points between the lines that a note describes, so a value can occasionally be off by several times what they show, above all where many bands cross near an edge, as in a supercell."}, "notes": ["Each mass is that of one parabolic band with as many electrons and the same conductivity or Seebeck coefficient. Those are of the electrons alone, and count the undoped crystal's own among them. The Seebeck mass is null where no such band was found.", "The values without an axis are for grains of all orientations side by side.", "While one sign of carrier conducts, the coefficient depends on how the relaxation time changes with energy, and not on its length. The second set of values has scattering in proportion to the density of states, which in doped crystals missed measurements by more, nearly always falling short, and sometimes had the wrong sign. Among undoped semimetals it had the measured sign in CoSi, NbP, NbAs, TaAs and ScAs, but on r²SCAN's bands not in Fe₂VAl.", "Doping only moves the Fermi level in the static crystal's bands, which is crude at 10²¹ per cm³. Phonon drag and polarons are left out, and whether the crystal can be so doped or so heated isn't calculated."], "caution": "Some of these results are doubtful; see the notes after them.", "values": {"net_doping_per_cm3": [1e+18, 1e+19, 1e+20, 1e+21], "seebeck_coefficient_microvolt_per_K": {"300 K": [4, 4, 4, 5], "600 K": [7, 7, 8, 10], "900 K": [10, 10, 10, 13]}, "seebeck_coefficient_with_scattering_by_density_of_states_microvolt_per_K": {"300 K": [6, 6, 6, 13], "600 K": [11, 11, 12, 23], "900 K": [13, 14, 15, 30]}, "seebeck_coefficient_by_axis_microvolt_per_K": {"a": {"300 K": [1, 1, 1, 0], "600 K": [3, 3, 3, 2], "900 K": [5, 5, 5, 4]}, "c": {"300 K": [6, 6, 6, 10], "600 K": [11, 11, 12, 18], "900 K": [15, 15, 16, 22]}}, "conductivity_over_relaxation_time_1e18_per_ohm_m_s": {"300 K": [290, 290, 290, 270], "600 K": [290, 290, 290, 270], "900 K": [290, 290, 280, 270]}, "conductivity_over_relaxation_time_by_axis_1e18_per_ohm_m_s": {"a": {"300 K": [200, 200, 200, 200], "600 K": [200, 200, 200, 190], "900 K": [200, 200, 200, 190]}, "c": {"300 K": [470, 470, 470, 410], "600 K": [470, 470, 460, 410], "900 K": [460, 460, 450, 410]}}, "undoped_seebeck_coefficient_microvolt_per_K": {"300 K": 4, "600 K": 7, "900 K": 10}, "undoped_seebeck_coefficient_with_scattering_by_density_of_states_microvolt_per_K": {"300 K": 6, "600 K": 11, "900 K": 13}, "undoped_seebeck_coefficient_by_axis_microvolt_per_K": {"a": {"300 K": 1, "600 K": 3, "900 K": 5}, "c": {"300 K": 6, "600 K": 11, "900 K": 15}}, "undoped_conductivity_over_relaxation_time_1e18_per_ohm_m_s": {"300 K": 290, "600 K": 290, "900 K": 290}, "undoped_conductivity_over_relaxation_time_by_axis_1e18_per_ohm_m_s": {"a": {"300 K": 200, "600 K": 200, "900 K": 200}, "c": {"300 K": 470, "600 K": 470, "900 K": 460}}, "undoped_carriers_of_each_sign_per_cm3": {"300 K": 4.3e+21, "600 K": 4.3e+21, "900 K": 4.4e+21}, "fermi_level_above_the_conduction_band_bottom_eV": {"300 K": [1.59, 1.59, 1.6, 1.71], "600 K": [1.59, 1.59, 1.6, 1.71], "900 K": [1.59, 1.59, 1.6, 1.7]}, "conductivity_mass_in_electron_masses": {"300 K": [1.7, 1.7, 1.7, 1.7], "600 K": [1.7, 1.7, 1.7, 1.7], "900 K": [1.7, 1.7, 1.7, 1.7]}, "seebeck_mass_in_electron_masses": {"300 K": [null, null, null, null], "600 K": [null, null, null, 0.3], "900 K": [null, null, null, 0.42]}, "overlap_of_these_bands_eV": 2.59}, "structure": {"cell": {"a": 9.336, "c": 2.893}, "sites": [["Mg", "4g", 0.1749, 0.6749, 0], ["Ir", "2c", 0, 0.5, 0.5], ["Ir", "8j", 0.0723, 0.2092, 0.5], ["Si", "2a", 0, 0, 0], ["B", "4g", 0.3741, 0.8741, 0]], "relaxed_in": "r²SCAN", "starting_structure": "a measured one from the Crystallography Open Database"}, "ground_state": {"method": "r²SCAN", "program": "dft", "energy_above_hull_meV_per_atom": 0, "magnetic_order": "none"}, "notes_on_the_results": {"notes": ["The bands are r²SCAN's, corrected by a fit to HSE06's own levels at 63 k-points. Near the edges the fit misses a point that is left out of it by about 24 meV, on average.", "The bands have an overlap of 2.59 eV, against an overlap of 1.92 eV in r²SCAN with spin–orbit coupling. A narrow gap or an overlap can change much with the method, and these results with it.", "Within 0.3 eV of their bottom, the conduction bands have minima at a point near k = (0.5, 0.4, 0.13) (2 valleys). Here k is in the reciprocal axes of the conventional cell. Valleys with a barrier of under 15 meV between them count as one. Where two bands cross, the interpolation can make the crossing look like a valley.", "The sums count the calculated bands' states within 1.2 eV of the band edges, with BoltzTraP2's limit on the Fermi function's argument (fd._FD_XMAX) set to 60. For the second set, our script finds the mean squared velocity at each energy in bins of 0.005 meV, on up to eight randomly shifted k-meshes.", "BoltzTraP2 interpolated the bands from 1,539 k-points that symmetry leaves distinct, and misses further points in and around the overlap by about 4 meV. The crystal's lattice planes lie up to 9.3 Å apart, so each k-point near a band edge was put on a line of 12 across the zone, at right angles to those planes. As a check, the sums were repeated with lines of half as many, and on a coarser mesh of the interpolated bands, each time with other random shifts. That changes the given tables of Seebeck coefficients and conductivities by 2% or less, with a coefficient's size taken as at least 86 μV/K and at most 500. Any that it changes by over 5%, or doesn't give, is null, as is an axis's coefficient wherever its conductivity is. So is any mass or power factor that rests on one, or itself changes by over 10%, or whose best doping isn't settled.", "If the real crystal has a gap, even HSE06 may leave it too narrow or closed, since the structure was relaxed without one, which can move the bonds that set it.", "The undoped crystal's own electrons and holes change the coefficient by 10 μV/K or more up to 10²¹ per cm³ at 300 K, up to 10²¹ at 600 K and up to 10²¹ at 900 K, and the second set's often at heavier doping and lower temperature too. Those values, of which some even have their sign reversed, hang on the overlap, and on giving electrons and holes the same relaxation time.", "The undoped values hang on the overlap, and the coefficient above all on the assumption that electrons and holes have the same relaxation time.", "No doping that was calculated gives the coefficient the carriers' own sign, so they have no power factor."]}, "run_times": {"this_property": ["r²SCAN+SOC single point with band energies, 15 runs (20 atoms, 224 k-points): from 27 s (bands at 9 k-points) to 74 s (bands at 64 k-points) on 16 vCPUs (AMD EPYC), summing to 12 min.", "Gaussian-process model of a hybrid's correction to the bands, 5 runs: 1 to 2 s each on 4 vCPUs (AMD EPYC), summing to 8 s.", "HSE06+SOC single point with band energies, 9 runs (20 atoms, 20 k-points, bands at 6 k-points, light settings): 51 to 70 s each on 32 vCPUs (AMD EPYC), summing to 9.2 min.", "r²SCAN+SOC single point with band energies, 14 runs (20 atoms, 224 k-points): from 95 s (bands at 64 k-points) to 3.1 min (bands at 65 k-points) on 16 vCPUs (Intel Xeon), summing to 31 min.", "BoltzTraP2, band interpolation and Boltzmann transport, 3 runs (20 atoms, 32 bands): from 83 s (1,167 irreducible k-points) to 2.2 min (1,539 irreducible k-points) on 4 vCPUs (AMD EPYC), summing to 5.1 min.", "BoltzTraP2, band interpolation and search for valleys (20 atoms, 32 bands, 643 irreducible k-points): 14 s on 4 vCPUs (AMD EPYC).", "Together these used 17 vCPU-hours."]}}